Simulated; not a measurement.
{"formula": "BaVTe3", "space_group": "Cmc2_1", "property": "band gap", "method": {"name": "HSE06, without phonons or spin–orbit coupling", "program": "dft", "known_error": "In our tests HSE06 left no gap in two magnets that are measured to have one of about 1 eV or more."}, "notes": ["The calculation keeps the crystal's symmetry, so it could miss a gap that needs orbitals or charges to order, or atoms to pair.", "The remaining notes are on the crystal's structure and ground state.", "r²SCAN+rVV10 can give a metal moments that are too large, or that the real one lacks, and can choose the wrong order."], "structure": {"cell": {"a": 7.673, "b": 12.842, "c": 6.266}, "sites": [["Ba", "4a", 0, 0.1601, 0], ["V", "4a", 0, 0.4803, 0.2563], ["Te", "4a", 0, 0.328, 0.5288], ["Te", "8b", 0.248, 0.0885, 0.4897]], "relaxed_in": "r²SCAN+rVV10", "starting_structure": "a guess, made by putting other elements into another crystal's structure, and relaxing or resizing it with learned potentials"}, "values": {"band_gap_eV": 0.0}, "ground_state": {"method": "r²SCAN+rVV10", "program": "dft", "energy_above_hull_meV_per_atom": 125, "band_gap_eV": 0.0, "band_gap_with_spin_orbit_eV": 0.0, "magnetic_order": "ferromagnetic"}, "notes_on_the_results": {"notes": ["Neither spin has a gap at the Fermi level in HSE06."]}, "run_times": {"this_property": ["HSE06 single point with band energies (10 atoms, 75 k-points, bands at 7 k-points, spin-polarised): 76 s on 16 vCPUs (AMD EPYC).", "HSE06 single point with band energies (10 atoms, 75 k-points, bands at 7 k-points, spin-polarised): 97 s on 32 vCPUs (Intel Xeon).", "PBEsol+U single point, 6 runs (10 atoms, 8 k-points, spin-polarised): 10 to 13 s each on 4 vCPUs (Intel Xeon), summing to 73 s.", "PBEsol+U search for the lowest filling of the orbitals (10 atoms, 8 k-points, spin-polarised, light settings): 60 s on 4 vCPUs (Intel Xeon).", "Together these used 81 vCPU-minutes."]}}